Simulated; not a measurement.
{"formula": "MnNbOF5·4H2O", "space_group": "P2_1", "property": "effective masses", "method": {"name": "r²SCAN+U+rVV10 without spin–orbit coupling or phonons, as the bare bands' conductivity masses, averaged over each edge's carriers at 300 K", "program": "The DFT code and BoltzTraP2 26.3.1"}, "notes": ["A carrier's mass is the harmonic mean over directions.", "The distance to the next band is the least at one k-point, among the states within 0.1 eV of the edge.", "The moments are held in their order, which a real crystal may have lost at 300 K. Another order, even of nearly the same energy, can halve or double a heavy mass.", "Values are capped at 50 mₑ. A heavier mass is only rough, and the interpolation's noise can make it far too light.", "These masses can depend strongly on the U, and with the same U two codes differed by a quarter in one of our tests. Real carriers in such a crystal may hop as small polarons, which are left out.", "The remaining notes are on the crystal's structure and ground state.", "In our tests on oxides of divalent Mn or Ni, the gap in r²SCAN with a U was mostly too narrow, by up to 1.8 eV.", "r²SCAN+U+rVV10 can choose the wrong magnetic order, or give one to a crystal that really has none."], "caution": "Some of these results are doubtful; see the notes after them.", "structure": {"cell": {"a": 5.398, "b": 10.329, "c": 7.482, "beta": 108.03}, "sites": [["Mn", "2a", -0.0064, 0.0006, 0.2511], ["Nb", "2a", 0.4914, 0.5026, 0.2309], ["O", "2a", 0.0972, 0.6684, 0.6046], ["O", "2a", 0.108, 0.829, 0.1231], ["O", "2a", 0.278, 0.3652, 0.6804], ["O", "2a", 0.2705, 0.1314, 0.1795], ["O", "2a", 0.2727, 0.5457, 0.0126], ["H", "2a", 0.2002, 0.6545, 0.5202], ["H", "2a", 0.1954, 0.8413, 0.0285], ["H", "2a", 0.189, 0.736, 0.6903], ["H", "2a", 0.2234, 0.7727, 0.2164], ["H", "2a", 0.2343, 0.2767, 0.7025], ["H", "2a", 0.2653, 0.2183, 0.2281], ["H", "2a", 0.2368, 0.1426, 0.0452], ["H", "2a", 0.2785, 0.366, 0.5506], ["F", "2a", 0.219, 0.1077, 0.7901], ["F", "2a", 0.2623, 0.9442, 0.5091], ["F", "2a", 0.2541, 0.3844, 0.3034], ["F", "2a", 0.359, 0.8524, 0.8587], ["F", "2a", 0.3989, 0.6433, 0.3739]], "relaxed_in": "r²SCAN+U+rVV10 (U = 1.7 eV on Mn)", "starting_structure": "a calculated one from the Materials Project"}, "values": {"electron_mass_mₑ": "over 50", "electron_masses_by_direction_mₑ": {"along a": "over 50", "along b": "over 50", "normal to the ab plane": "over 50"}, "electron_density_of_states_mass_mₑ": 34, "effective_density_of_conduction_states_at_300_K_per_cm3": 5e+21, "distance_to_the_next_conduction_band_of_its_spin_eV": 0.0, "hole_mass_mₑ": "over 50", "hole_masses_by_direction_mₑ": {"at 12° from the normal to the ab plane": "over 50", "along b": "over 50", "at 12° from a": "over 50"}, "hole_density_of_states_mass_mₑ": 26, "effective_density_of_valence_states_at_300_K_per_cm3": 3.3e+21, "distance_to_the_next_valence_band_of_its_spin_eV": 0.0}, "ground_state": {"method": "r²SCAN+U+rVV10", "program": "dft", "energy_above_hull_meV_per_atom": 0, "magnetic_order": "antiferromagnetic"}, "notes_on_the_results": {"notes": ["Electrons: 130 mₑ along a, 1200 along b and 4000 normal to the ab plane, with a harmonic mean of 330. Their density-of-states mass, with all bands and valleys, is 34.3 mₑ. Two bands of one spin meet at the edge, to within 5 meV.", "Holes: 95 mₑ at 12° from the normal to the ab plane, 210 along b and 730 at 12° from a, with a harmonic mean of 180. Their density-of-states mass, with all bands and valleys, is 26.1 mₑ. At the edge's own wavevector, the next band of its spin lies 0.01 eV lower. Among the states within 0.1 eV of the edge, that vertical distance falls to zero.", "The magnetic cell is twice as large as the crystal's primitive cell. That folds the bands, so the next band can be the same one, brought from another wavevector."], "on_the_method": {"known_error": "We have no test on magnets or on bands as narrow as its electrons' and holes', whose masses depend strongly on the functional and the U, and whose real carriers often hop as small polarons."}}, "run_times": {"this_property": ["r²SCAN+U+rVV10 single point with band energies, 5 runs (80 atoms, 54 k-points, spin-polarised): from 57 s (bands at 26 k-points) to 11 min (bands at 320 k-points) on 16 vCPUs, summing to 22 min.", "BoltzTraP2, band interpolation and Boltzmann transport (80 atoms, 16 bands, 26 irreducible k-points): 3 s on 4 vCPUs (AMD EPYC).", "Together these used 5.9 vCPU-hours."]}}